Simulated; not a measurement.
{"formula": "In5S5Br", "space_group": "Pmn2_1", "property": "orbital make-up of the electronic states", "method": {"name": "r²SCAN, with Löwdin's projections of the states", "program": "our DFT code", "known_error": "In our tests on 61 crystals, our DFT code and VASP agreed within 0.05 eV on a centre and 1 point on a share nine times in ten, but another choice of orbitals often changes a share by 10 to 60% of itself, and typically moves a centre by 0.1 eV, or by 0.3 for an early metal's d and 0.7 for a metal's p."}, "notes": ["Our DFT code projects the states on free atoms' orbitals, made orthogonal by Löwdin's method, and our own script averages over energy, so counts and shares are approximate.", "A shell's centre is the mean energy of the middle 80% of its filled states, over all its element's atoms, and its marks are the means around their 10% and 90% points. Its count includes its share of the bonds, so a formally empty shell has one too.", "Energies are from the valence-band top, and states are counted down to −17 eV. A shell may have gaps between its marks, so its centre is a mean and needn't be a level. Weight in a distant band can pull a mark far out, and the centre too.", "The shares of the highest filled and the lowest empty state are means over any states that are degenerate with them. Those within 0.3 eV can differ, since a flatter band nearby can outweigh that state.", "The rest of the states lies in shells that aren't named, such as most elements' outer s, or in no orbital, as between the atoms.", "These states are calculated without spin–orbit coupling, which would split Br 4p and In 5p.", "The remaining notes are on the crystal's structure and ground state.", "The gap in r²SCAN is typically 20 to 30% too narrow, by our tests."], "structure": {"cell": {"a": 3.954, "b": 9.14, "c": 15.134}, "sites": [["In", "2a", 0, 0.0232, 0], ["In", "2a", 0, 0.3165, 0.0474], ["In", "2a", 0, 0.3822, 0.646], ["In", "2a", 0, 0.6324, 0.8492], ["In", "2a", 0, 0.8969, 0.271], ["S", "2a", 0, 0.0638, 0.4078], ["S", "2a", 0, 0.27, 0.807], ["S", "2a", 0, 0.4434, 0.1973], ["S", "2a", 0, 0.5267, 0.4968], ["S", "2a", 0, 0.8037, 0.1067], ["Br", "2a", 0, 0.8998, 0.7054]], "relaxed_in": "r²SCAN", "starting_structure": "a measured one from the Crystallography Open Database"}, "values": {"filled_shells": {"In 5s": {"electrons_per_atom": 1.2, "centre_eV": -4.8, "lower_mark_eV": -9.6, "upper_mark_eV": -1.0}, "In 5p": {"electrons_per_atom": 1.4, "centre_eV": null, "lower_mark_eV": null, "upper_mark_eV": -1.6}, "S 3p": {"electrons_per_atom": 4.6, "centre_eV": -2.9, "lower_mark_eV": -5.7, "upper_mark_eV": -1.3}, "Br 4p": {"electrons_per_atom": 5.3, "centre_eV": -3.02, "lower_mark_eV": -5.1, "upper_mark_eV": -1.6}}, "shares_within_0.3_eV_of_the_valence_band_top_percent": {"S 3p": 55, "In 5s": 31, "In 5p": 8, "Br 4p": 3, "the rest": 4}, "shares_within_0.3_eV_of_the_conduction_band_bottom_percent": {"In 5s": 44, "S 3p": 27, "In 5p": 16, "Br 4p": 2, "the rest": 11}, "shares_of_the_highest_filled_state_percent": {"S 3p": 57, "In 5s": 29, "In 5p": 7, "Br 4p": 3, "the rest": 3}, "shares_of_the_lowest_empty_state_percent": {"In 5s": 43, "S 3p": 24, "In 5p": 19, "Br 4p": 2, "the rest": 12}}, "ground_state": {"method": "r²SCAN", "program": "our DFT code", "energy_above_hull_meV_per_atom": 6, "magnetic_order": "none"}, "notes_on_the_results": {"notes": ["Part of In 5p lies far down, among the s bands, which pull its lower mark down to −13.5 eV, and can pull its centre too, which comes out at −5.54 eV, so neither is given as a value."]}, "run_times": {"this_property": ["Our DFT code, r²SCAN single point with density of states (22 atoms, 63 k-points, 336-point k-mesh for the density of states): 1.9 min on 16 vCPUs (AMD EPYC)."]}}